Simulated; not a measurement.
{"material": "amorphous Ga₀.₉Zr₀.₁O₁.₅₅ on monolayer WS₂", "family": "amorphous insulators on monolayer channels", "design": {"channel": "WS2", "host": "Ga", "guest": "Zr", "share": 0.1, "nitrogen": 0}, "what": "one periodic stack of amorphous Ga₀.₉Zr₀.₁O₁.₅₅ and monolayer WS₂, with two interfaces", "formula": "Ga46W12Zr5H8O83S24", "method": "A stack is periodic, with one perfect trigonal prismatic sheet of 12 formula units between the two faces of a film of the insulator. The film was melted and quenched alone by the learned potential PET-MAD, with every mass set to 25 u, and four hydrogens on each face, which extra anions balance (two H₂O in an oxide). Restraints kept it within 21 Å, the anions apart, and each hydrogen on an anion near its face. That potential, with D3's dispersion, laid the sheet on the film and set the stack's height. Then r²SCAN+rVV10 relaxed its atoms for up to about eight steps at Γ, and r²SCAN at one other k-point lined up the sheet and the film's middle by the potentials at their atoms. The insulator's edges are medians over 6 cells of the glass alone, which PET-MAD quenched and r²SCAN relaxed. They are from PBE0 with 1/ε∞ of exact exchange, in one snapshot of PET-MAD's zero-point and 300 K vibrations. The sheet is cut from the 2H crystal, as r²SCAN+rVV10 relaxes that. Its edges are the free sheet's in HSE06, each moved as spin–orbit coupling moves r²SCAN's. The code is our DFT code, but for the crystal, the spin–orbit shifts and the glass's ε∞, which are VASP's.", "check_against_measurements": {"summary": "This method failed its check, against 20 barriers for holes by photoemission on MoS₂ and WS₂ of one or more layers. A change of insulator was 1.31 eV off (root mean square), where 0.5 was allowed and predicting no change gives 1.28. The values were 1.0 eV off, and the worst, one each of TiO₂ and ZnO, 2.5 eV. Three changes of channel on silica were 0.95 eV off, against 0.57. Six conduction edges by internal photoemission were from 0.4 eV too low to 1.4 eV too high. These figures are from before hydrogen was tethered to the anions in the melt. The channel's gap, which the barrier for electrons subtracts, is unchecked, as are the density, the permittivity and the bonds.", "properties": {}}, "caveats": ["The barriers rest on the dipoles of the film's faces, which the potential and the assumed amount of hydrogen set, and the standard errors leave that out. The potential feels no long-range field, and nothing keeps a film unpolarised. So a stack's barriers are for the film's middle, between faces whose own can differ by 2 eV. An insulator that is grown on a sheet may meet it quite differently, and its screening of the sheet's gap isn't included.", "A stack has a gap if r²SCAN gives it over 0.3 eV at its one k-point. The others are averaged in, and the mean is unsound if they are the majority.", "By our own rule, a cell is partly crystallised if its cations' strongest Bragg peak is over half a perfect crystal's. Glassy ones have 0.15 to 0.4 of it, and some lie between.", "The hybrid's gaps of these glasses can miss those of real films by about 2 eV either way. Silica's is 9.9 eV against a measured 8.9 (Afanas'ev and Stesmans, 2000).", "The quick quench leaves defects in some films, such as molecules of water, or silicon with under four anions."], "this_stack": {"electron_barrier_ev": 0.518, "hole_barrier_ev": 2.319, "r2scan_gap_at_one_k_point_ev": 2.393}, "mean_of_all_stacks": {"electron_barrier_ev": -0.029, "hole_barrier_ev": 2.863, "percent_with_a_gap": 100.0}, "partly_crystallised": false, "strongest_bragg_peak_of_the_cations": 0.271, "closest_pair_across_without_hydrogen": {"atoms": "S–O", "angstrom": 3.04}, "hydrogens_on_no_anion": 0, "oxygens_with_two_or_more_hydrogens": 2, "quench_ps": 15.0, "structure_from_learned_potential": {"lattice_angstrom": [[10.97, 0.0, 0.0], [-5.485, 9.5, 0.0], [0.0, 0.0, 25.768]], "sites_fractional": [["W", 0.1642, 0.6552, 0.0602], ["S", 0.8321, 0.3231, 0.9993], ["S", 0.8307, 0.3223, 0.1208], ["W", 0.3317, 0.989, 0.059], ["S", 0.9979, 0.6553, 0.9995], ["S", 0.9977, 0.6566, 0.1205], ["W", 0.1639, 0.1549, 0.0599], ["S", 0.829, 0.8212, 0.9997], ["S", 0.8313, 0.8226, 0.1208], ["W", 0.3295, 0.487, 0.0615], ["S", 0.9972, 0.1553, 0.9995], ["S", 0.9977, 0.1549, 0.1209], ["W", 0.4968, 0.8216, 0.0603], ["S", 0.1652, 0.4886, 1.0], ["S", 0.1632, 0.4887, 0.1212], ["W", 0.4977, 0.3218, 0.0601], ["S", 0.1637, 0.9883, 0.9988], ["S", 0.1646, 0.9878, 0.1192], ["W", 0.6634, 0.6548, 0.0608], ["S", 0.331, 0.3228, 0.9999], ["S", 0.3304, 0.3193, 0.1214], ["W", 0.8309, 0.9889, 0.0602], ["S", 0.4947, 0.6522, 0.0013], ["S", 0.4969, 0.6558, 0.1216], ["W", 0.665, 0.1561, 0.0596], ["S", 0.3308, 0.8206, 0.9991], ["S", 0.331, 0.8239, 0.12], ["W", 0.8308, 0.4887, 0.0602], ["S", 0.4982, 0.1565, 0.9987], ["S", 0.4983, 0.1552, 0.1197], ["W", 0.9969, 0.8218, 0.0597], ["S", 0.6639, 0.4894, 0.9998], ["S", 0.6639, 0.4884, 0.121], ["W", 0.9976, 0.3219, 0.0603], ["S", 0.6638, 0.9878, 0.9996], ["S", 0.6638, 0.9891, 0.1205], ["O", 0.1677, 0.7713, 0.6776], ["O", 0.4747, 0.0354, 0.3609], ["O", 0.7991, 0.8614, 0.6557], ["O", 0.3316, 0.6717, 0.5188], ["Ga", 0.9194, 0.836, 0.5154], ["O", 0.2934, 0.2444, 0.7471], ["O", 0.6727, 0.4678, 0.5667], ["Ga", 0.2483, 0.068, 0.5017], ["O", 0.14, 0.4244, 0.5883], ["O", 0.237, 0.7998, 0.7868], ["Ga", 0.6636, 0.008, 0.5949], ["O", 0.3275, 0.7553, 0.4005], ["O", 0.5701, 0.758, 0.4319], ["Ga", 0.2971, 0.9886, 0.3936], ["O", 0.9995, 0.018, 0.8197], ["Ga", 0.7318, 0.356, 0.5382], ["O", 0.2751, 0.4987, 0.2874], ["O", 0.8729, 0.6164, 0.6566], ["O", 0.1914, 0.6722, 0.2162], ["O", 0.4356, 0.0705, 0.7151], ["Ga", 0.2869, 0.1033, 0.6906], ["O", 0.5009, 0.2125, 0.2892], ["O", 0.8672, 0.0218, 0.4264], ["Ga", 0.3952, 0.0058, 0.2881], ["O", 0.0516, 0.9158, 0.2305], ["Ga", 0.9408, 0.8144, 0.3946], ["Ga", 0.5276, 0.5828, 0.4037], ["O", 0.8474, 0.1027, 0.6119], ["O", 0.7107, 0.0319, 0.3399], ["Ga", 0.4308, 0.2893, 0.8023], ["Ga", 0.897, 0.4664, 0.6365], ["Ga", 0.4474, 0.1366, 0.5901], ["Ga", 0.0092, 0.4283, 0.7485], ["Ga", 0.7507, 0.4921, 0.4258], ["O", 0.6328, 0.6941, 0.558], ["Ga", 0.1097, 0.1013, 0.7647], ["O", 0.4179, 0.4142, 0.8444], ["O", 0.1301, 0.4135, 0.8504], ["Ga", 0.4578, 0.6728, 0.5755], ["O", 0.9761, 0.2704, 0.5016], ["Ga", 0.3869, 0.2477, 0.2442], ["Ga", 0.3465, 0.9925, 0.7807], ["O", 0.8382, 0.7625, 0.4543], ["O", 0.1164, 0.9911, 0.6509], ["O", 0.4952, 0.621, 0.7503], ["Ga", 0.0842, 0.7645, 0.7417], ["O", 0.7451, 0.9042, 0.7675], ["O", 0.3133, 0.4115, 0.6616], ["O", 0.6927, 0.0493, 0.7064], ["Ga", 0.9763, 0.2625, 0.5775], ["O", 0.5975, 0.5025, 0.4543], ["Ga", 0.2404, 0.6594, 0.282], ["O", 0.1187, 0.8386, 0.4108], ["O", 0.8235, 0.4244, 0.4755], ["Zr", 0.0926, 0.8201, 0.6094], ["Ga", 0.1776, 0.592, 0.5622], ["Ga", 0.5001, 0.2818, 0.3537], ["O", 0.5655, 0.413, 0.7529], ["Ga", 0.1495, 0.3144, 0.3011], ["Ga", 0.1969, 0.4871, 0.663], ["Ga", 0.6245, 0.1673, 0.691], ["Ga", 0.0983, 0.9985, 0.2941], ["O", 0.1008, 0.5476, 0.4423], ["O", 0.5963, 0.9367, 0.5277], ["O", 0.9603, 0.9489, 0.3446], ["O", 0.4164, 0.7116, 0.8327], ["O", 0.3215, 0.9326, 0.6006], ["O", 0.3518, 0.0044, 0.4651], ["Ga", 0.8443, 0.1004, 0.7487], ["O", 0.9116, 0.7622, 0.7453], ["Ga", 0.4528, 0.458, 0.7094], ["O", 0.399, 0.2333, 0.6416], ["O", 0.3423, 0.0616, 0.221], ["Ga", 0.3597, 0.8344, 0.6551], ["O", 0.2104, 0.1936, 0.2756], ["Ga", 0.2966, 0.6199, 0.4492], ["O", 0.618, 0.0166, 0.4343], ["O", 0.538, 0.6882, 0.3349], ["Ga", 0.7424, 0.684, 0.6187], ["Ga", 0.9061, 0.1045, 0.3607], ["Ga", 0.9834, 0.1153, 0.4814], ["O", 0.1624, 0.1568, 0.4673], ["O", 0.2282, 0.9568, 0.3219], ["O", 0.959, 0.1916, 0.2886], ["O", 0.5877, 0.1146, 0.6222], ["O", 0.887, 0.6198, 0.3825], ["O", 0.494, 0.4462, 0.351], ["O", 0.878, 0.2644, 0.3914], ["O", 0.606, 0.7717, 0.8974], ["O", 0.3387, 0.4793, 0.4292], ["O", 0.4282, 0.134, 0.8257], ["O", 0.3394, 0.1843, 0.3932], ["O", 0.8513, 0.3415, 0.5825], ["Ga", 0.9481, 0.3702, 0.4495], ["Ga", 0.7042, 0.9099, 0.4713], ["O", 0.3535, 0.2039, 0.5473], ["O", 0.8572, 0.9663, 0.5214], ["O", 0.5745, 0.1837, 0.5281], ["Zr", 0.7723, 0.5456, 0.7277], ["O", 0.0953, 0.1766, 0.5922], ["Ga", 0.4615, 0.5305, 0.2919], ["O", 0.0407, 0.622, 0.5814], ["O", 0.7348, 0.6788, 0.8277], ["Ga", 0.8626, 0.8444, 0.7988], ["O", 0.4343, 0.8091, 0.7162], ["O", 0.4741, 0.4369, 0.2362], ["Ga", 0.2918, 0.2999, 0.5972], ["O", 0.205, 0.5296, 0.7379], ["O", 0.1095, 0.9103, 0.5306], ["O", 0.0048, 0.4105, 0.6747], ["O", 0.4059, 0.8373, 0.2914], ["Ga", 0.0905, 0.6623, 0.3876], ["O", 0.3042, 0.6558, 0.6223], ["O", 0.1118, 0.2525, 0.3693], ["O", 0.6251, 0.6011, 0.6758], ["O", 0.7406, 0.3594, 0.6909], ["O", 0.9121, 0.2642, 0.7828], ["Ga", 0.5179, 0.0261, 0.4897], ["O", 0.1809, 0.9789, 0.7484], ["O", 0.6561, 0.3165, 0.3898], ["Zr", 0.5302, 0.6171, 0.8294], ["O", 0.3956, 0.4699, 0.5582], ["Ga", 0.5644, 0.5122, 0.527], ["O", 0.5471, 0.8361, 0.6262], ["O", 0.0957, 0.5958, 0.3256], ["Ga", 0.683, 0.1607, 0.3829], ["Zr", 0.5202, 0.8564, 0.3631], ["O", 0.9553, 0.5614, 0.758], ["Zr", 0.624, 0.8107, 0.7031], ["Ga", 0.3263, 0.6935, 0.7724], ["O", 0.8975, 0.7633, 0.5789], ["Ga", 0.2537, 0.2855, 0.4138], ["Ga", 0.9682, 0.0381, 0.6434], ["O", 0.9994, 0.1153, 0.7122], ["H", 0.8936, 0.2217, 0.2787], ["H", 0.2418, 0.0003, 0.2124], ["H", 0.0992, 0.5953, 0.2082], ["H", 0.0205, 0.8167, 0.2324], ["H", 0.0504, 0.3283, 0.8367], ["H", 0.2087, 0.3967, 0.8508], ["H", 0.5563, 0.8233, 0.8939], ["H", 0.6964, 0.8284, 0.9136]]}, "structure_after_r2scan": {"lattice_angstrom": [[10.97, 0.0, 0.0], [-5.485, 9.5, 0.0], [0.0, 0.0, 25.768]], "sites_fractional": [["W", 0.1637, 0.6335, 0.0514], ["S", 0.8305, 0.3005, 0.9901], ["S", 0.8294, 0.2997, 0.1119], ["W", 0.3303, 0.9665, 0.0507], ["S", 0.997, 0.633, 0.9903], ["S", 0.9965, 0.6333, 0.112], ["W", 0.1628, 0.1327, 0.0513], ["S", 0.8296, 0.7995, 0.9907], ["S", 0.8299, 0.7999, 0.112], ["W", 0.329, 0.4657, 0.052], ["S", 0.9968, 0.1335, 0.9903], ["S", 0.9962, 0.133, 0.1123], ["W", 0.4959, 0.7995, 0.0511], ["S", 0.1637, 0.4665, 0.9906], ["S", 0.1624, 0.4664, 0.1126], ["W", 0.4964, 0.2997, 0.0512], ["S", 0.1632, 0.9668, 0.99], ["S", 0.1638, 0.9658, 0.1116], ["W", 0.6622, 0.6326, 0.0514], ["S", 0.3293, 0.2998, 0.9907], ["S", 0.3296, 0.2984, 0.1127], ["W", 0.8299, 0.967, 0.0512], ["S", 0.4942, 0.631, 0.9908], ["S", 0.4962, 0.6335, 0.1125], ["W", 0.6632, 0.1335, 0.0507], ["S", 0.3296, 0.7992, 0.9898], ["S", 0.3307, 0.801, 0.1119], ["W", 0.8296, 0.4666, 0.0511], ["S", 0.4966, 0.1339, 0.9898], ["S", 0.4972, 0.1329, 0.1116], ["W", 0.997, 0.7998, 0.0511], ["S", 0.6627, 0.4665, 0.9902], ["S", 0.663, 0.4663, 0.1122], ["W", 0.9966, 0.2999, 0.0513], ["S", 0.6629, 0.9661, 0.99], ["S", 0.6628, 0.9668, 0.1118], ["O", 0.1632, 0.7662, 0.6767], ["O", 0.4765, 0.0484, 0.3635], ["O", 0.8025, 0.8714, 0.6592], ["O", 0.3402, 0.6777, 0.5211], ["Ga", 0.9108, 0.8428, 0.5217], ["O", 0.2812, 0.2323, 0.7508], ["O", 0.6681, 0.4782, 0.5694], ["Ga", 0.249, 0.0813, 0.5056], ["O", 0.1322, 0.4359, 0.5937], ["O", 0.2388, 0.7928, 0.7889], ["Ga", 0.6655, 0.0175, 0.5979], ["O", 0.3295, 0.768, 0.4037], ["O", 0.5769, 0.7736, 0.4325], ["Ga", 0.3008, 0.0043, 0.3962], ["O", 0.9902, 0.9962, 0.8228], ["Ga", 0.7391, 0.3719, 0.5428], ["O", 0.2765, 0.5115, 0.2909], ["O", 0.8555, 0.5865, 0.6595], ["O", 0.1945, 0.6735, 0.2158], ["O", 0.425, 0.0604, 0.7172], ["Ga", 0.2843, 0.1065, 0.6941], ["O", 0.5017, 0.2249, 0.2914], ["O", 0.8708, 0.0348, 0.4306], ["Ga", 0.3961, 0.0191, 0.2898], ["O", 0.055, 0.9424, 0.2327], ["Ga", 0.9451, 0.8267, 0.3995], ["Ga", 0.532, 0.5975, 0.4049], ["O", 0.848, 0.1147, 0.6163], ["O", 0.7129, 0.0437, 0.3432], ["Ga", 0.4219, 0.2817, 0.8033], ["Ga", 0.8671, 0.4245, 0.6537], ["Ga", 0.452, 0.1472, 0.5957], ["Ga", 0.0145, 0.4241, 0.7604], ["Ga", 0.755, 0.5045, 0.4287], ["O", 0.6332, 0.6981, 0.5567], ["Ga", 0.101, 0.0863, 0.7682], ["O", 0.4124, 0.408, 0.8464], ["O", 0.0971, 0.4422, 0.841], ["Ga", 0.463, 0.6814, 0.5776], ["O", 0.9742, 0.2794, 0.5054], ["Ga", 0.3875, 0.2598, 0.2466], ["Ga", 0.3399, 0.9852, 0.7836], ["O", 0.8412, 0.7702, 0.459], ["O", 0.1214, 0.0036, 0.6529], ["O", 0.4874, 0.616, 0.7467], ["Ga", 0.0862, 0.7571, 0.7424], ["O", 0.7369, 0.8906, 0.7697], ["O", 0.3021, 0.4069, 0.6641], ["O", 0.6901, 0.0423, 0.7092], ["Ga", 0.9763, 0.2705, 0.5805], ["O", 0.5978, 0.511, 0.4555], ["Ga", 0.2423, 0.6719, 0.2827], ["O", 0.1242, 0.8533, 0.4142], ["O", 0.8247, 0.4352, 0.4793], ["Zr", 0.0958, 0.8275, 0.6097], ["Ga", 0.1842, 0.6039, 0.5647], ["Ga", 0.5038, 0.2962, 0.3558], ["O", 0.5527, 0.4101, 0.7542], ["Ga", 0.1515, 0.3276, 0.3045], ["Ga", 0.1909, 0.4896, 0.667], ["Ga", 0.6131, 0.1527, 0.6983], ["Ga", 0.1, 0.0134, 0.2981], ["O", 0.104, 0.5567, 0.4437], ["O", 0.5993, 0.9542, 0.5303], ["O", 0.9627, 0.96, 0.3492], ["O", 0.4178, 0.6943, 0.8342], ["O", 0.328, 0.9459, 0.6051], ["O", 0.3552, 0.0225, 0.4685], ["Ga", 0.8369, 0.0909, 0.7534], ["O", 0.9177, 0.763, 0.739], ["Ga", 0.4537, 0.4553, 0.7054], ["O", 0.4062, 0.246, 0.6479], ["O", 0.3423, 0.0757, 0.2222], ["Ga", 0.3589, 0.8375, 0.6575], ["O", 0.2157, 0.2087, 0.2807], ["Ga", 0.2993, 0.6317, 0.4517], ["O", 0.6189, 0.0313, 0.4375], ["O", 0.5368, 0.7012, 0.3362], ["Ga", 0.7373, 0.6413, 0.617], ["Ga", 0.9078, 0.1172, 0.3649], ["Ga", 0.9866, 0.125, 0.4862], ["O", 0.1677, 0.1749, 0.4714], ["O", 0.2309, 0.9714, 0.3245], ["O", 0.9622, 0.1992, 0.293], ["O", 0.5965, 0.1293, 0.6269], ["O", 0.8921, 0.6328, 0.3859], ["O", 0.5026, 0.4628, 0.3521], ["O", 0.8787, 0.2752, 0.3953], ["O", 0.6619, 0.7736, 0.8833], ["O", 0.3439, 0.4932, 0.431], ["O", 0.4262, 0.1301, 0.827], ["O", 0.3426, 0.1996, 0.3953], ["O", 0.8577, 0.3598, 0.5878], ["Ga", 0.9502, 0.3818, 0.4531], ["Ga", 0.7043, 0.9255, 0.4737], ["O", 0.355, 0.2113, 0.5532], ["O", 0.8535, 0.9766, 0.525], ["O", 0.58, 0.2008, 0.5329], ["Zr", 0.7699, 0.5454, 0.7372], ["O", 0.0938, 0.1849, 0.5938], ["Ga", 0.463, 0.5433, 0.2936], ["O", 0.0684, 0.6681, 0.565], ["O", 0.7345, 0.6428, 0.8088], ["Ga", 0.8588, 0.8308, 0.7945], ["O", 0.4375, 0.8126, 0.7171], ["O", 0.4731, 0.4482, 0.238], ["Ga", 0.2894, 0.3043, 0.6006], ["O", 0.2057, 0.5324, 0.7404], ["O", 0.1034, 0.9325, 0.5349], ["O", 0.9985, 0.3936, 0.6846], ["O", 0.4072, 0.8511, 0.2935], ["Ga", 0.098, 0.6777, 0.3905], ["O", 0.3067, 0.6601, 0.6255], ["O", 0.1133, 0.2662, 0.3728], ["O", 0.6227, 0.6022, 0.6743], ["O", 0.7276, 0.3423, 0.7058], ["O", 0.8974, 0.2508, 0.7888], ["Ga", 0.5214, 0.0445, 0.4931], ["O", 0.176, 0.9685, 0.7514], ["O", 0.6596, 0.33, 0.3918], ["Zr", 0.5297, 0.6017, 0.8233], ["O", 0.3934, 0.4745, 0.5619], ["Ga", 0.5567, 0.5182, 0.5264], ["O", 0.5488, 0.8434, 0.6265], ["O", 0.1002, 0.6168, 0.327], ["Ga", 0.6846, 0.1733, 0.3854], ["Zr", 0.5211, 0.8693, 0.3649], ["O", 0.9562, 0.5583, 0.7621], ["Zr", 0.6281, 0.8084, 0.7006], ["Ga", 0.3368, 0.696, 0.7728], ["O", 0.8959, 0.7697, 0.5853], ["Ga", 0.256, 0.299, 0.4167], ["Ga", 0.9677, 0.0436, 0.647], ["O", 0.9949, 0.1115, 0.7176], ["H", 0.8915, 0.209, 0.2745], ["H", 0.2414, 0.0142, 0.2145], ["H", 0.0939, 0.6165, 0.2119], ["H", 0.9894, 0.8428, 0.2313], ["H", 0.0252, 0.3436, 0.8457], ["H", 0.187, 0.447, 0.8458], ["H", 0.6136, 0.8215, 0.8958], ["H", 0.7272, 0.7794, 0.91]]}, "definitions": "The barrier for holes is the channel's valence edge less the insulator's, and that for electrons is the insulator's conduction edge less the channel's. By our own rule, the glass's valence edge passes over one filled level for every 20 anions, which in oxides usually puts it 0.2 to 0.7 eV under the highest, and with nitrogen can put it further. Its conduction edge passes over up to as many empty levels that are spread over fewer than ten atoms.", "run_times": ["r²SCAN and HSE06 on the channel in our DFT code, 2 runs (3 to 12 atoms): 22 to 28 s each on 16 vCPUs (AMD EPYC, Intel Xeon).", "melt, quench and vibrations of the glass with PET-MAD, 6 runs (120 atoms): 2,066 to 2,532 s each on 4 vCPUs (AMD EPYC).", "r²SCAN relaxation of the glass in our DFT code, 6 runs (120 atoms): 149 to 357 s each on 16 vCPUs (AMD EPYC, Intel Xeon).", "levels of the glass in our DFT code, once with HSE06 and twice with dielectric-dependent PBE0, 6 runs (120 atoms): 392 to 522 s each on 16 vCPUs (AMD EPYC).", "melt and quench of the film with PET-MAD, 16 runs (142 atoms): 2,165 to 2,818 s each on 4 vCPUs (AMD EPYC).", "relaxation of the sheet on the film with PET-MAD and D3, 16 runs (178 atoms): 409 to 990 s each on 4 vCPUs (AMD EPYC).", "r²SCAN+rVV10 relaxation of the stack in our DFT code, 16 runs (178 atoms): 64 to 151 s each on 16 vCPUs (AMD EPYC, Intel Xeon)."]}